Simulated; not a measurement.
{"formula": "BaZnGeSe4", "space_group": "Ama2", "property": "electronic permittivity and Born charges", "method": {"name": "HSE06 perturbation theory, with the ions held, on the structure from r²SCAN+rVV10", "program": "dft", "known_error": "In our tests of HSE06 on 19 crystals without moments, the electronic permittivity was typically 2% from the measured one, and at worst 35% too low."}, "notes": ["The indices and the reflectance, at normal incidence, hold well below the gap and above the vibrations, and the polarisability is by Clausius and Mossotti's relation. A single permittivity is a mean over directions, and the single index and the reflectance follow from the mean electronic permittivity. The principal indices are listed lowest first, and the birefringence is their spread.", "Tensors have x along a and y in the plane of a and b, and a Born tensor is that of the atom at its site's listed position, with a row for each direction of the field. An element's sites are numbered in the structure's order.", "The structure's stability wasn't tested in HSE06.", "The remaining notes are on the crystal's structure and ground state.", "The gap in r²SCAN+rVV10 is typically 20 to 30% too narrow, by our tests."], "values": {"electronic_permittivity": 5.45, "refractive_index": 2.33, "principal_refractive_indices": [2.253, 2.254, 2.486], "birefringence": 0.233, "reflectance_below_the_gap": 0.16, "electronic_polarisability_Å3_per_formula_unit": 28.5, "electronic_permittivity_tensor": [[5.08, 0, 0], [0, 5.08, 0], [0, 0, 6.18]], "born_charges_e": [{"site": "Ba", "mean": 2.7, "tensor": [[3.08, 0.05, 0], [-0.03, 3.04, 0], [0, 0, 1.98]]}, {"site": "Zn", "mean": 2.0, "tensor": [[1.46, 0, 0], [0, 1.5, -0.02], [0, -0.18, 3.05]]}, {"site": "Ge", "mean": 2.58, "tensor": [[2.14, 0, 0], [0, 2.17, -0.01], [0, -0.38, 3.42]]}, {"site": "Se1", "mean": -1.83, "tensor": [[-1.49, 0, 0], [0, -1.94, 0.39], [0, 0.27, -2.05]]}, {"site": "Se2", "mean": -1.81, "tensor": [[-1.43, 0, 0], [0, -1.84, 0.12], [0, 0.3, -2.15]]}, {"site": "Se3", "mean": -1.82, "tensor": [[-1.88, -0.01, -0.13], [-0.01, -1.46, -0.34], [0.04, -0.35, -2.12]]}]}, "structure": {"cell": {"a": 11.321, "b": 11.262, "c": 6.266}, "sites": [["Ba", "4a", 0, 0, 0], ["Zn", "4b", 0.25, 0.2455, 0.4927], ["Ge", "4b", 0.25, 0.2602, 0.9944], ["Se", "4b", 0.25, 0.0908, 0.7664], ["Se", "4b", 0.25, 0.4178, 0.7475], ["Se", "8c", 0.0867, 0.2548, 0.2306]], "relaxed_in": "r²SCAN+rVV10", "starting_structure": "a calculated one from the Open Quantum Materials Database"}, "ground_state": {"method": "r²SCAN+rVV10", "program": "dft", "energy_above_hull_meV_per_atom": 0, "magnetic_order": "none"}, "run_times": {"this_property": ["HSE06 single point (14 atoms, 18 k-points): 42 s on 16 vCPUs (AMD EPYC).", "HSE06 DFPT permittivity and Born charges with their ground state (14 atoms, 18 k-points, further k-points of its own for the field's response): 4.6 min on 32 vCPUs (AMD EPYC).", "Together these used 2.6 vCPU-hours."]}}